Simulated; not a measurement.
{"reaction": "Co(MeCp)2 + HF → Co(MeCp)F + MeCpH", "what": "Exchange of MeCp in bis(methylcyclopentadienyl)cobalt with HF, in the gas", "ligands": {"MeCp": "methylcyclopentadienyl"}, "about": "Each species is calculated as one uncharged molecule in vacuum, in its lowest form found, whatever its form in a real solid, liquid or vapour. Molecules are chosen to fill series, and some have never been made.", "series": ["Exchange of X in CoX2 with HF, in the gas", "Exchange of MeCp in Co(MeCp)2 with a co-reactant, in the gas"], "method": {"program": "The DFT code, in Gaussian basis sets, with all electrons and scalar relativity (X2C).", "structures": "Shapes, conformers and spins were searched with the learned potential OrbMol-v2. The lowest few of each spin were then relaxed in PBE0-D3(BJ), which also gave the harmonic vibrations. That used x2c-TZVPPall on C and H, and the energies' basis on other atoms.", "energies": "Single points on those structures, each with a search for lower electronic states, in x2c-TZVPPall (quadruple zeta from K on) with added diffuse functions, and with no counterpoise correction. Open shells are unrestricted, and so is a singlet where that lowers it. Each species has the spin that is lowest in ωB97M-V, which is the main method. ωB97M(2) is a double hybrid. Its second-order term can fail badly for a partly filled d shell, above all in the first row.", "CCSD(T)": "On restricted Hartree–Fock orbitals, in x2c-TZVPPall, plus MP2's change on going to x2c-QZVPPall with added diffuse functions. Hf to Hg instead have cc-pwCVTZ-PP and cc-pwCVQZ-PP, with core potentials. The valence is correlated, with any shells just under it, and the rest is frozen. It isn't extrapolated to a complete basis.", "thermal_terms": "An ideal gas at 1 bar, of rigid rotors with PBE0-D3(BJ)'s unscaled harmonic vibrations. The entropy of modes under about 100 cm⁻¹ is damped by Grimme's formula. Only one conformer counts, so entropies and free energies of floppy molecules are rough. All the methods share these terms, and the spin–orbit shift.", "charges_and_bond_orders": "Intrinsic charges and spin populations come from the DFT code's own form of intrinsic atomic orbitals, and bond orders are Wiberg–Mayer indices in similar orbitals.", "spin_orbit_coupling": "Only degenerate radicals' first-order lowering is counted, from their PBE0 orbitals, or for a free atom from the DFT code's built-in PBE atom."}, "check_against_measurements": "This reaction counts as unchecked, as the check had too few cases like it. On 30 measured exchange enthalpies (nearly all the mean, per ligand, of replacing all of a centre's halides, methyls or hydrides with HF or water), ωB97M-V is off by a mean of 5 kJ/mol (11%), and passes the marks that were set beforehand.", "check_of_the_search": "Of 139 random reactions that were searched again, with 2.5 times the effort and other random starts, 0 of 263 species and 2 of 32 saddles came out over 4 kJ/mol lower. The largest fall in a barrier was 41 kJ/mol (13%). The reaction enthalpies moved by a mean of 0.1 kJ/mol (0.04%). That leaves out 1 whose repeat hadn't ended.", "doubts": ["Some of these results are doubtful; see the notes after them."], "products_less_reactants": {"enthalpy_at_298_K_kJ_per_mol": {"ωB97M-V": 53.5, "PBE0-D3(BJ)": 57.7, "r²SCAN-D4": 99.4, "ωB97M(2)": 200.5, "CCSD(T)": 129.6}, "agreement": "The 5 values agree on its sign. They span 147 kJ/mol, or 275% of ωB97M-V's.", "its_parts_kJ_per_mol": {"ωB97M-V electronic energy": 52.5, "spin–orbit shift": 0.0, "PBE0-D3(BJ) zero-point energy": 3.4, "heating to 298 K": -2.4}, "PBE0-D3(BJ)_entropy_at_298_K_J_per_mol_K": 73, "ωB97M-V_Gibbs_energy_at_1_bar_kJ_per_mol": {"298 K": 32, "500 K": 19, "700 K": 7}, "D3(BJ)_dispersion's_part_of_PBE0's_value_kJ_per_mol": 18.0}, "barrier": {"path": "One step, in the reactant's spin, in which one molecule of the co-reactant binds to the centre, and passes a hydrogen to the leaving ligand's donor atom. No other mechanism was searched, and one may be faster. No saddle in the product's spin was searched, nor the crossing to it, so the real rate may be higher or lower by powers of ten. Any complex of the two reactants isn't calculated here. Where a Lewis acid meets a base such as NH3 or H2O, the barrier from their complex can be higher by 100 kJ/mol or more.", "search": "It's the lowest found in 24 tries with the learned potential OrbMol-v2, refined in PBE0-D3(BJ). Only the potential's own saddle, which lies close by, was followed downhill to both sides.", "check_against_measurements": "This kind of step is unchecked, as the check had no such case. A check on 9 measured activation energies (of β-hydride elimination from alkyls of B, Al and Ga, and of the decay of SiH4, Si2H6 and GeH4) missed its marks, as only 5 gave a saddle in PBE0. With ωB97M-V added for such saddles, 9 of the same cases give one, and ωB97M-V is off by a mean of 10 kJ/mol (6.3%), and most on Si2H6, whose saddle lies under its products. Its changes between like molecules are 83% off, and too few are clear for a verdict.", "notes": ["The saddle is a doublet, and leads to products of that spin or to their complex. Reaching the quartet product needs a change of spin, and a saddle in that spin may lie lower."], "from_the_separate_reactants_to_the_saddle_without_tunnelling": {"enthalpy_at_298_K_kJ_per_mol": {"ωB97M-V": 78.7, "PBE0-D3(BJ)": 74.0, "r²SCAN-D4": 67.2, "ωB97M(2)": 142.2, "CCSD(T)": 118.9}, "agreement": "The 5 values agree on its sign. They span 75 kJ/mol, or 95% of ωB97M-V's.", "its_parts_kJ_per_mol": {"ωB97M-V electronic energy": 87.4, "spin–orbit shift": 0.0, "PBE0-D3(BJ) zero-point energy": -4.3, "heating to 298 K": -4.4}, "PBE0-D3(BJ)_entropy_at_298_K_J_per_mol_K": -129, "ωB97M-V_Gibbs_energy_at_1_bar_kJ_per_mol": {"298 K": 117, "500 K": 146, "700 K": 175}, "D3(BJ)_dispersion's_part_of_PBE0's_value_kJ_per_mol": -4.4}, "saddle_in_PBE0-D3(BJ)": {"imaginary_wavenumber_cm⁻¹": 833, "breaking": [{"bond": "F–H", "length_Å": 1.171, "order": 0.36}, {"bond": "Co–C", "length_Å": 3.136, "order": 0.03}], "forming": [{"bond": "C–H", "length_Å": 1.38, "order": 0.38}, {"bond": "Co–F", "length_Å": 1.914, "order": 0.27}], "moving_hydrogen's_intrinsic_charge_e": 0.37, "centre's_intrinsic_charge_e": 1.02, "atoms_Å": "Co 0.000 0.000 0.000; C -1.257 -1.523 -0.726; C -1.888 -0.797 0.337; C -2.341 -1.374 1.632; C -2.042 0.548 -0.082; C -1.426 0.680 -1.345; C -0.957 -0.612 -1.748; H -1.006 -2.572 -0.705; H -3.302 -1.881 1.509; H -2.463 -0.597 2.387; H -1.622 -2.101 2.010; H -2.478 1.342 0.505; H -1.327 1.591 -1.913; H -0.433 -0.832 -2.666; C 2.935 0.444 1.012; C 2.549 0.111 -0.323; C 3.041 -1.053 -1.107; C 1.650 1.101 -0.761; C 1.571 2.119 0.263; C 2.373 1.743 1.307; H 3.780 -0.001 1.522; H 3.029 -1.970 -0.514; H 2.436 -1.218 -1.999; H 4.075 -0.891 -1.427; H 1.354 1.231 -1.793; H 0.960 3.008 0.212; H 2.476 2.261 2.249; F 0.740 -0.617 1.654; H 1.830 -0.212 1.514"}}, "rates": {"method": "Transition-state theory for this one path, with no tunnelling or recrossing, for a free precursor molecule in 100 Pa of the co-reactant. It's capped where the step or its reverse would outrun the collisions of hard spheres 5 Å across. Where the two bind by over about 90 kJ/mol, most of the precursor can be held as their complex, and reacts more slowly than this. No saddle in the product's spin was searched, nor the crossing to it, so the real rate may be higher or lower by powers of ten. It's the forward rate alone, in the high-pressure limit, so a small molecule at a reactor's pressure can be far slower, and a surface far faster. The rates aren't checked against measurements, and an error of 10 kJ/mol changes one 8-fold at 300 °C. The methods share their entropies, whose error can be tenfold too, and isn't in the spread.", "200 °C": {"log10_of_the_rate_per_s": {"ωB97M-V": -5.7, "PBE0-D3(BJ)": -5.1, "r²SCAN-D4": -4.4, "ωB97M(2)": -12.7, "CCSD(T)": -10.1}, "spread_across_methods_in_powers_of_ten": 8.3, "in_ωB97M-V": {"set_by": "the saddle", "ΔH_kJ_per_mol": 78, "log10_of_the_prefactor_of_exp(−ΔH/RT)_per_s": 2.9}}, "300 °C": {"log10_of_the_rate_per_s": {"ωB97M-V": -4.2, "PBE0-D3(BJ)": -3.7, "r²SCAN-D4": -3.1, "ωB97M(2)": -9.9, "CCSD(T)": -7.8}, "spread_across_methods_in_powers_of_ten": 6.8, "in_ωB97M-V": {"set_by": "the saddle", "ΔH_kJ_per_mol": 78, "log10_of_the_prefactor_of_exp(−ΔH/RT)_per_s": 2.9}}, "400 °C": {"log10_of_the_rate_per_s": {"ωB97M-V": -3.1, "PBE0-D3(BJ)": -2.7, "r²SCAN-D4": -2.2, "ωB97M(2)": -8.0, "CCSD(T)": -6.2}, "spread_across_methods_in_powers_of_ten": 5.8, "in_ωB97M-V": {"set_by": "the saddle", "ΔH_kJ_per_mol": 78, "log10_of_the_prefactor_of_exp(−ΔH/RT)_per_s": 2.9}}}, "species": [{"species": "Co(MeCp)2", "name": "bis(methylcyclopentadienyl)cobalt", "formula": "C12H14Co", "spin": "doublet", "⟨S²⟩_in_ωB97M-V": 0.77, "spins_tried": ["doublet", "quartet"], "electronic_energies_of_other_low_spins_over_this_one_kJ_per_mol": {"quartet": {"ωB97M-V": 18.7, "PBE0-D3(BJ)": 22.0, "r²SCAN-D4": 64.1, "ωB97M(2)": 146.2}}, "starts_relaxed": {"by the learned potential": 66, "by DFT, until clearly higher": 6}, "in_PBE0-D3(BJ)": {"bonds_to_the_centre": [{"ligand": "MeCp", "count": 2, "binds": "by 5 of its 5 possible donor atoms", "distances_Å": {"Co–C": [2.079, 2.083, 2.091, 2.125, 2.129]}, "sum_of_those_bonds'_orders": 1.23, "ligand's_intrinsic_charge_e": -0.46}], "angles_degrees": {"MeCp–Co–MeCp": [179]}, "centre's_charge_e": {"intrinsic": 0.92, "Bader": 0.74}, "centre's_intrinsic_spin_population": 0.9, "dipole_moment_D": 0.55, "highest_filled_level_eV": -4.25, "orbital_gap_eV": 3.2, "zero_point_energy_kJ_per_mol": 585.0, "entropy_at_298_K_J_per_mol_K": 460, "strongest_harmonic_infrared_bands_[cm⁻¹,km/mol]": [[806, 123], [1058, 30], [1526, 31], [3047, 59], [3138, 26]], "atoms_Å": "Co 0.000 0.000 0.000; C -1.747 0.353 -1.165; C -1.015 -0.773 -1.642; C -0.494 -0.953 -3.026; C -1.014 -1.764 -0.613; C -1.625 -1.208 0.520; C -2.073 0.112 0.180; H -1.929 1.262 -1.717; H -1.259 -1.399 -3.667; H 0.375 -1.611 -3.043; H -0.206 0.001 -3.470; H -0.548 -2.735 -0.680; H -1.734 -1.679 1.485; H -2.578 0.794 0.847; C 1.995 -0.442 0.597; C 1.963 0.437 -0.526; C 2.625 0.199 -1.838; C 1.334 1.652 -0.115; C 0.872 1.472 1.198; C 1.278 0.169 1.639; H 2.415 -1.436 0.603; H 2.640 -0.863 -2.090; H 2.118 0.731 -2.644; H 3.661 0.546 -1.813; H 1.172 2.516 -0.740; H 0.304 2.183 1.779; H 1.068 -0.260 2.606"}}, {"species": "HF", "name": "hydrogen fluoride", "formula": "HF", "smiles": "F", "spin": "singlet"}, {"species": "Co(MeCp)F", "name": "fluoro(methylcyclopentadienyl)cobalt", "formula": "C6H7CoF", "spin": "quartet", "⟨S²⟩_in_ωB97M-V": 3.764, "spins_tried": ["doublet", "quartet"], "electronic_energies_of_other_low_spins_over_this_one_kJ_per_mol": {"broken-symmetry doublet (a mixture of spins, with ⟨S²⟩ = 1.20 in ωB97M-V)": {"ωB97M-V": 63.3, "PBE0-D3(BJ)": 58.4, "r²SCAN-D4": 31.6, "ωB97M(2)": 15.0}}, "starts_relaxed": {"by the learned potential": 50, "by DFT, until clearly higher": 4}, "in_PBE0-D3(BJ)": {"bonds_to_the_centre": [{"ligand": "MeCp", "count": 1, "binds": "by 5 of its 5 possible donor atoms", "distances_Å": {"Co–C": [2.146, 2.147, 2.212, 2.213, 2.272]}, "sum_of_those_bonds'_orders": 0.89, "ligand's_intrinsic_charge_e": -0.6}, {"ligand": "F", "count": 1, "distances_Å": {"Co–F": 1.773}, "bond_order": 0.51, "relaxed_force_constant_N_per_m": 346, "ligand's_intrinsic_charge_e": -0.72}], "angles_degrees": {"F–Co–MeCp": [163]}, "centre's_charge_e": {"intrinsic": 1.31, "Bader": 1.14}, "centre's_intrinsic_spin_population": 2.61, "dipole_moment_D": 3.42, "highest_filled_level_eV": -6.59, "orbital_gap_eV": 4.28, "zero_point_energy_kJ_per_mol": 296.6, "entropy_at_298_K_J_per_mol_K": 394, "strongest_harmonic_infrared_bands_[cm⁻¹,km/mol]": [[649, 106], [821, 86], [867, 25], [1049, 22], [3049, 22]], "atoms_Å": "Co 0.000 0.000 0.000; C -2.081 0.659 0.352; C -1.714 1.178 -0.914; C -1.698 2.614 -1.310; C -1.372 0.075 -1.735; C -1.542 -1.120 -0.988; C -1.984 -0.756 0.311; H -2.378 1.249 1.207; H -2.667 2.909 -1.722; H -0.944 2.809 -2.073; H -1.493 3.261 -0.457; H -1.030 0.140 -2.757; H -1.377 -2.123 -1.349; H -2.217 -1.433 1.118; F 1.649 0.492 0.428"}}, {"species": "MeCpH", "name": "1-methylcyclopentadiene", "formula": "C6H8", "smiles": "CC1=CC=CC1", "spin": "singlet"}], "notes_on_the_results": {"doubts": ["ωB97M-V's reaction energy is 76 kJ/mol below CCSD(T)'s 129 (both electronic), so the main value is unsure.", "The reaction energy by ωB97M(2) lies 101 kJ/mol outside the range of ωB97M-V, PBE0-D3(BJ) and r²SCAN-D4. Either side may be wrong, as where one determinant describes a species badly.", "ωB97M-V's barrier is 40 kJ/mol below CCSD(T)'s 128 (both electronic), so the main value is unsure.", "The barrier by ωB97M(2) lies 64 kJ/mol outside the range of ωB97M-V, PBE0-D3(BJ) and r²SCAN-D4. Either side may be wrong, as where one determinant describes a species badly.", "In ωB97M-V the quartet of Co(MeCp)2 is only 19 kJ/mol higher, which is too little to be sure of its spin.", "CCSD(T) is unsure for Co(MeCp)2, whose T1 diagnostic is 0.041.", "CCSD(T) is unsure for the saddle, whose T1 diagnostic is 0.045."]}, "run_times": ["search over shapes, conformers and spins, with the learned potential OrbMol-v2, 4 runs (2 to 27 atoms): 10 to 411 s each on 4 vCPUs (AMD EPYC).", "PBE0-D3(BJ) relaxations and vibrations, in the DFT code (27 atoms): 2,037 s on 16 vCPUs (AMD EPYC).", "single points in four functionals, with PBE0's charges and bond orders, in the DFT code, 3 runs (27 to 29 atoms): 445 to 778 s each on 16 vCPUs (AMD EPYC).", "PBE0-D3(BJ) relaxations and vibrations, in the DFT code, 2 runs (2 to 14 atoms): 4 to 38 s each on 4 vCPUs (AMD EPYC).", "single points in four functionals, with PBE0's charges and bond orders, in the DFT code, 2 runs (2 to 14 atoms): 9 to 54 s each on 4 vCPUs (AMD EPYC).", "PBE0-D3(BJ) relaxations and vibrations, in the DFT code (15 atoms): 1,537 s on 8 vCPUs (AMD EPYC).", "single points in four functionals, with PBE0's charges and bond orders, in the DFT code, 2 runs (15 atoms): 461 to 482 s each on 8 vCPUs (AMD EPYC).", "CCSD(T) in a triple-zeta basis, and MP2 in a quadruple-zeta one, in the DFT code, 2 runs (27 to 29 atoms): 264 to 722 s each on one H200.", "CCSD(T) in a triple-zeta basis, and MP2 in a quadruple-zeta one, in the DFT code (2 atoms): 3 s on 4 vCPUs (AMD EPYC).", "CCSD(T) in a triple-zeta basis, and MP2 in a quadruple-zeta one, in the DFT code, in which at least one calculation stopped for want of memory (15 atoms): 511 s on 16 vCPUs (AMD EPYC).", "CCSD(T) in a triple-zeta basis, and MP2 in a quadruple-zeta one, in the DFT code (15 atoms): 1,595 s on 32 vCPUs (AMD EPYC).", "CCSD(T) in a triple-zeta basis, and MP2 in a quadruple-zeta one, in the DFT code (14 atoms): 27 s on 16 vCPUs (AMD EPYC).", "search for the saddle point, with the learned potential OrbMol-v2 (29 atoms): 695 s on 4 vCPUs (AMD EPYC).", "PBE0-D3(BJ) saddle search and vibrations, in the DFT code (29 atoms): 692 s on 16 vCPUs (AMD EPYC)."]}